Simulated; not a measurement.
{"formula": "NbIn", "space_group": "I4/mmm", "property": "relaxed structure and formation energy", "method": {"name": "r²SCAN", "program": "dft", "known_error": "On alloys and other crystals with few anions or none in our tests, it missed measured formation enthalpies by 0.05 eV per atom and volumes by 1.5% on average. Its competing phases and elements may have used any of our builds. Put on one zero, their energies agreed within 0.13 meV per atom in nine of ten, but about one magnetic run in fifty ended in another state."}, "notes": ["A learned potential took the relaxation's first steps, and DFT finished it. No distortion of lower symmetry was looked for, except any that an order of spins or orbitals brings, so the crystal may be unstable against one.", "The hull is built from a list of measured and predicted phases of these elements, in the same method. Most of those were relaxed by a learned potential and then loosely by DFT, which in a few left the potential's cell as it was.", "In our tests the cohesive energies of 22 transition metals missed by 0.4 eV per atom on average, and a compound carries its elements' errors in proportion.", "The states at the Fermi level are averaged over about 0.1 eV.", "The formation energy is relative to bcc Nb and tetragonal In.", "Our list of phases has no other structure of this formula, so none was compared."], "values": {"formation_energy_eV_per_atom": -0.051, "energy_above_hull_meV_per_atom": 61, "cohesive_energy_eV_per_atom": 4.47, "band_gap_eV": 0.0, "states_at_fermi_level_per_eV_per_atom": 0.74, "unenhanced_sommerfeld_coefficient_mJ_per_K2_per_mol_of_atoms": 1.74, "density_g_per_cm3": 8.09, "volume_Å3_per_atom": 21.31, "magnetic_order": "none", "dimensions_of_bonding": 3, "is_polar": false, "nearest_neighbours_Å": {"Nb–Nb": 2.8, "Nb–In": 2.97}, "neighbours": {"Nb": "7 Nb (4 at 2.80, 1 at 3.14 and 2 at 3.42 Å) and 6 In (4 at 2.97 and 2 at 3.41 Å)", "In": "6 Nb (4 at 2.97 and 2 at 3.41 Å) and 6 In (2 at 3.10, 2 at 3.17 and 2 at 3.42 Å)"}, "lowest_mixture_of_other_formulas": [{"formula": "Nb2In5", "space_group": "P4/mbm", "share_of_atoms": 0.538, "formation_energy_eV_per_atom": -0.135, "structure_is_by_analogy": true}, {"formula": "Nb3In", "space_group": "P4/mmm", "share_of_atoms": 0.462, "formation_energy_eV_per_atom": -0.085, "structure_is_from": "Alexandria"}], "energy_above_that_mixture_meV_per_atom": 61}, "structure": {"cell": {"a": 9.988, "c": 3.418}, "sites": [["Nb", "8i", 0.3428, 0, 0], ["In", "8h", 0.3414, 0.3414, 0]], "relaxed_in": "r²SCAN", "before_relaxation": {"source": "a calculated one from the Alexandria database", "space_group": "I4/mmm", "cell": {"a": 10.094, "c": 3.404}, "sites": [["Nb", "8i", 0.3441, 0, 0], ["In", "8h", 0.3428, 0.3428, 0]]}}, "notes_on_the_results": {"notes": ["The relaxed crystal is itself among the listed phases, one from Alexandria.", "No lower state came from starting with parallel or opposed spins."]}, "run_times": {"relaxation_and_ground_state": ["The learned potential PET-MAD, first guess at the structure, which DFT may not use (8 atoms): 14 s on 4 vCPUs (Intel Xeon).", "r²SCAN single point, 12 runs: from 5 s (8 atoms, 81 k-points, spin-polarised) to 27 s (16 atoms, 96 k-points, spin-polarised, light settings) on 4 vCPUs, summing to 2.6 min.", "r²SCAN relaxation, 2 runs (8 atoms): 17 s (375 k-points, 6 steps) and 30 s (648 k-points, 5 steps) on 4 vCPUs (Intel Xeon 6975P-C).", "r²SCAN single point with band energies (8 atoms, 375 k-points, bands at 134 k-points): 20 s on 4 vCPUs (Intel Xeon 6975P-C).", "Together these used 16 vCPU-minutes."]}}